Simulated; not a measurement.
{"formula": "Au3Zn4", "space_group": "Immm", "property": "orbital make-up of the electronic states", "method": {"name": "r²SCAN, with Löwdin's projections of the states", "program": "our DFT code", "known_error": "In our tests on 61 crystals, our DFT code and VASP agreed within 0.05 eV on a centre and 1 point on a share nine times in ten, but another choice of orbitals often changes a share by 10 to 60% of itself, and typically moves a centre by 0.1 eV, or by 0.3 for an early metal's d and 0.7 for a metal's p."}, "notes": ["Our DFT code projects the states on free atoms' orbitals, made orthogonal by Löwdin's method, and our own script averages over energy, so counts and shares are approximate.", "A shell's centre is the mean energy of the middle 80% of its filled states, over all its element's atoms, and its marks are the means around their 10% and 90% points. Its count includes its share of the bonds, so a formally empty shell has one too.", "In our tests against measurement (in arXiv:1505.05245 and arXiv:2007.11150), r²SCAN put the d states of Zn and Cd 1.6 to 3.2 eV too high.", "Energies are from the Fermi level, and states are counted down to −12 eV, or −17 for Zn 3d. A shell may have gaps between its marks, so its centre is a mean and needn't be a level. Weight in a distant band can pull a mark far out, and the centre too.", "Densities of states are of both spins, and are converged to about 5%, except beside narrow peaks and in dips. Those at the Fermi level are averaged over about 0.1 eV, so beside a steep edge they take in its tail.", "These states are calculated without spin–orbit coupling, which would split Au 5d."], "caution": "Some of these results are doubtful; see the notes after them.", "structure": {"cell": {"a": 3.21, "b": 3.439, "c": 19.661}, "sites": [["Au", "2a", 0, 0, 0], ["Au", "4i", 0, 0, 0.1477], ["Zn", "4i", 0, 0, 0.2852], ["Zn", "4i", 0, 0, 0.4279]], "relaxed_in": "r²SCAN", "starting_structure": "a calculated one from the Alexandria database"}, "values": {"filled_shells": {"Au 5d": {"electrons_per_atom": 9.8, "centre_eV": -5.24, "lower_mark_eV": -7.3, "upper_mark_eV": -3.9}, "Zn 3d": {"electrons_per_atom": 10.0, "centre_eV": -7.94, "lower_mark_eV": -8.4, "upper_mark_eV": -7.0}}, "states_at_the_fermi_level_per_eV_per_atom": 0.24, "mean_states_per_eV_per_atom_in_ranges_from_the_fermi_level": {"−1.5 to 0 eV": 0.25, "−0.3 to 0 eV": 0.25, "0 to 0.3 eV": 0.25, "0 to 1.5 eV": 0.24}, "shares_at_the_fermi_level_percent": {"Au 5d": 11, "Zn 3d": 1, "the rest": 88}, "states_at_the_fermi_level_per_eV_per_atom_of_its_element": {"Au 5d": 0.062, "Zn 3d": 0.005}}, "ground_state": {"method": "r²SCAN", "program": "our DFT code", "energy_above_hull_meV_per_atom": 17, "magnetic_order": "none"}, "notes_on_the_results": {"notes": ["Within 1.5 eV of the Fermi level the density of states, per eV and atom and averaged over about 0.1 eV, is highest (0.29) at +0.35 eV. Within 1.5 eV of the Fermi level it is lowest (0.19) at +1.45 eV.", "The rest of the states lies in shells that aren't named, such as most elements' outer s, or in no orbital, as between the atoms. At the Fermi level it is so large that the named shells are a poor description. Most metals' empty p shells aren't projected on, so their neighbours' counts and shares take in part of that weight."]}, "run_times": {"this_property": ["Our DFT code, r²SCAN single point with density of states (7 atoms, 11×11×11 k-mesh, 21×21×21 k-mesh for the density of states): 45 s on 16 vCPUs (AMD EPYC)."]}}